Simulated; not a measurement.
{"formula": "ScSnO2", "space_group": "R-3m", "property": "optical response and colour of a metal", "method": {"name": "r²SCAN", "program": "dft", "known_error": "In our tests on 21 metals, its reflectance near 633 nm missed the measured one by 4 percentage points in the median, but by 19 to 28 in copper, TiN and AuAl₂, and in an earlier test by 38 in VN."}, "notes": ["The spectrum is that of independent particles, without local fields or spin–orbit coupling. The free electrons' damping isn't calculated, but taken as 0.1 eV. The transitions between bands are smeared by 0.1 eV, and their lifetimes, which would smooth peaks and dips, are left out.", "The lowest plasmon is taken as the first energy at which ε₁ rises through zero with an ε₂ under 2, or under 5 if that zero is sharp. The strongest peak of energy loss can lie far higher."], "structure": {"cell": {"a": 3.204, "c": 20.072}, "sites": [["Sc", "3a", 0, 0, 0], ["Sn", "3b", 0, 0, 0.5], ["O", "6c", 0, 0, 0.3855]], "relaxed_in": "r²SCAN", "starting_structure": "a calculated one from the Alexandria database"}, "values": {"unscreened_plasma_energy_of_free_electrons_eV": 6.01, "least_unscreened_plasma_energy_over_polarisations_eV": 1.08, "polarisation_of_plasmon_and_onset": "across c", "lowest_plasmon_eV": 3.33, "interband_onset_eV": null, "width_of_clear_window_above_plasmon_eV": 0.0, "reflectance_percent": {"450 nm": 59, "550 nm": 68, "633 nm": 69, "650 nm": 69}, "permittivity_at_633_nm": {"ε1": -5.3, "ε2": 0.88}, "interband_ε2": {"0.5 eV": 9.9, "0.75 eV": 10, "1 eV": 4.2, "1.25 eV": 1.7, "1.5 eV": 0.9, "2 eV": 0.38, "3 eV": 0.9, "5 eV": 3.7}, "plasmonic_quality_−ε1/ε2_at_633_nm": 6.1, "colour_CIELAB": {"L*": 86, "a*": -3, "b*": 9, "C*": 9}, "sunlight_absorbed_by_an_opaque_piece_percent": 35, "daylight_through_a_10_nm_film_percent": 67, "width_of_hyperbolic_range_eV": 2.5, "absorption_of_a_small_sphere_in_water_um2_per_um3": {"400 to 700 nm": 53, "700 to 1350 nm": 0.81}, "mean_interband_ε2_from_800_to_2500_nm": 5.3}, "ground_state": {"method": "r²SCAN", "program": "dft", "energy_above_hull_meV_per_atom": 124, "magnetic_order": "none"}, "notes_on_the_results": {"notes": ["A reflectance is a flat surface's at normal incidence, and the colour is that of its mirror reflection in daylight. They and ε are means over polarisations. The film is free-standing, and the sunlight is AM1.5G. The sphere is far smaller than the wavelength, and a value for a range is a mean over photon energy.", "The crystal is so anisotropic that the film is calculated from the whole tensor of ε, and not from its mean. The film's value is the daylight that passes through flat grains which are much wider than the wavelength, averaged over all their orientations, for unpolarised light that falls face on. A single crystal 10 nm thick would pass 42 to 82%, depending on its orientation. A film whose grains are far smaller than its thickness would pass 61%, by Bruggeman's effective medium. We haven't tested either model of the grains against a measured film, and grains of a size between them can give a value outside both.", "The free electrons' plasma energy is 6.01 eV (7.3 across c and 1.1 along c). The plasmon is given for light polarised across c, where the crystal conducts best. With the transitions between bands, the lowest plasmon lies at 3.33 eV, where that polarisation's ε₁ rises through zero and ε₂, with the free electrons' part, is 1.8. By axis, the lowest plasmons are: 3.33 eV across c and 0.42 eV along c.", "Up to 8 eV, the mean ε₂ of the transitions between bands has a local peak of 8.4 at 6.0 eV. For light polarised across c, the ε₂ of the transitions between bands is already over 1 at 0.3 eV, the lowest energy that is looked at, so no onset is given. But it falls under 1 higher up. Counting only energies below 5 eV, it stays there longest from 1.62 eV, and that stretch ends at 3.02 eV. It is over 1 at the plasmon, so no clear window, in which it would stay under 1, opens there.", "At 633 nm, by axis, ε is −11 + 1.2i across c and 6.4 + 0.13i along c. Depending on the polarisation, it reflects 94% across c and 19% along c, a contrast of 75 points.", "Between 0.5 and 5 eV, a small sphere of it in water absorbs with its most prominent peak at 2.64 eV, where its cross-section for each volume is 241 μm² per μm³ and ε is −3.5 + 0.78i for the polarisation that absorbs most. The sphere's plasmon needs ε₁ near −3.5 and a small ε₂.", "From 0.48 eV to 2.98 eV the crystal is hyperbolic: ε₁ is negative for one polarisation and positive for another, and in both larger in size than ε₂. The loss matters least at 1.96 eV, where ε is −11 + 1.2i across c and 6.4 + 0.13i along c. Its lower end is set by the positive ε₁, and just beyond it ε is 1.2 + 1.2i along c. Its upper end is set by the negative ε₁, and just beyond it ε is −1.1 + 1.1i across c."]}, "run_times": {"this_property": ["r²SCAN single point with independent-particle optics (4 atoms, 1,323 k-points, 24 empty bands): 6.1 min on 4 vCPUs (AMD EPYC)."]}}